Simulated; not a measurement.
{"formula": "CsMnF3", "space_group": "P6_3/mmc", "property": "effective masses", "method": {"name": "r²SCAN+U without spin–orbit coupling or phonons, as the bare bands' conductivity masses, averaged over each edge's carriers at 300 K", "program": "The DFT code and BoltzTraP2 26.3.1"}, "notes": ["A carrier's mass is the harmonic mean over directions.", "The distance to the next band is the least at one k-point, among the states within 0.1 eV of the edge.", "The moments are held in their order, which a real crystal may have lost at 300 K. Another order, even of nearly the same energy, can halve or double a heavy mass.", "Values are capped at 50 mₑ. A heavier mass is only rough, and the interpolation's noise can make it far too light.", "These masses can depend strongly on the U, and with the same U two codes differed by a quarter in one of our tests. Real carriers in such a crystal may hop as small polarons, which are left out.", "The remaining notes are on the crystal's structure and ground state.", "In our tests on five chlorides and bromides, the gap in r²SCAN with a U was up to 1.5 eV too narrow. We have tested no fluoride, whose gap may be several eV too narrow.", "r²SCAN+U can choose the wrong magnetic order, or give one to a crystal that really has none."], "caution": "Some of these results are doubtful; see the notes after them.", "values": {"electron_mass_mₑ": 0.47, "electron_masses_by_direction_mₑ": {"in the ab plane": 0.48, "along c": 0.47}, "electron_density_of_states_mass_mₑ": 0.47, "effective_density_of_conduction_states_at_300_K_per_cm3": 8e+18, "conduction_bottom_at": "Γ", "distance_to_the_next_conduction_band_of_its_spin_eV": 0.57, "hole_mass_mₑ": "over 50", "hole_masses_by_direction_mₑ": {"in the ab plane": "over 50", "along c": "over 50"}, "hole_density_of_states_mass_mₑ": 37, "effective_density_of_valence_states_at_300_K_per_cm3": 5.6e+21, "valence_top_at": "A", "distance_to_the_next_valence_band_of_its_spin_eV": 0.0}, "structure": {"cell": {"a": 6.235, "c": 15.131}, "sites": [["Cs", "2b", 0, 0, 0.25], ["Cs", "4f", "1/3", "2/3", 0.0975], ["Mn", "2a", 0, 0, 0], ["Mn", "4f", "1/3", "2/3", 0.6515], ["F", "6h", 0.5222, 0.0444, 0.25], ["F", "12k", 0.1654, 0.3308, 0.5791]], "relaxed_in": "r²SCAN+U (U = 1.7 eV on Mn)", "starting_structure": "a calculated one from the Materials Project"}, "ground_state": {"method": "r²SCAN+U", "program": "dft", "energy_above_hull_meV_per_atom": 0, "magnetic_order": "antiferromagnetic"}, "notes_on_the_results": {"notes": ["The valence band comes within 0.02 eV of its top at Γ too.", "Holes, whose edge lies at A: 71 mₑ in the ab plane and 6400 along c, with a harmonic mean of 110. Their band comes within 0.02 eV of that edge at Γ, where the gap counts as direct. Their density-of-states mass, with all bands and valleys, is 36.7 mₑ. Two bands of one spin meet at the edge, to within 5 meV.", "The interpolation failed our checks on a uniform k-mesh of 147 points, so these masses are from one of 400, with any finer points near the band edges."], "on_the_method": {"known_error": "We have no test on magnets or on bands as narrow as its holes', whose masses depend strongly on the functional and the U, and whose real carriers often hop as small polarons."}}, "run_times": {"this_property": ["r²SCAN+U single point with band energies, 14 runs (30 atoms, 108 k-points, spin-polarised): from 16 s (bands at 1 k-point) to 3.1 min (bands at 320 k-points) on 16 vCPUs (AMD EPYC), summing to 16 min.", "BoltzTraP2, band interpolation and Boltzmann transport, 2 runs (30 atoms, 16 bands): 14 s (145 irreducible k-points) and 34 s (373 irreducible k-points) on 4 vCPUs (AMD EPYC).", "Together these used 4.2 vCPU-hours."]}}